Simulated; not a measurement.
{"formula": "InGeMoO6", "space_group": "P4_2nm", "property": "magnetic ground state among collinear orders", "method": {"name": "r²SCAN+U (U = 2.7 eV on Mo)", "program": "dft", "known_error": "On oxides and halides with a U in our tests, it told rightly whether a magnet has a net moment or is an antiferromagnet in 158 of 184, missed measured ordered moments by 0.3 μB on average, and gave an order to 10 of 11 that really have none. Its competing phases and elements may have used one too. Put on one zero, their energies agreed within 0.13 meV per atom in nine of ten, but about one magnetic run in fifty ended in another state."}, "notes": ["The moments are spins alone, and a site's is that within a sphere whose radius is about 0.4 of its atom's shortest bond. That holds only a third to three quarters of a 4d or 5d ion's spin.", "The gap in r²SCAN+U may be too narrow, but a U on Mo or W can also open a gap in a crystal that is really a metal.", "A U can give moments to a compound with one d electron that really has none, as it does the metal SrVO₃, and VO₂, whose ions really pair."], "caution": "Some of these results are doubtful; see the notes after them.", "values": {"magnetic_order": "antiferromagnetic", "kind_of_order_is_decided_in_this_method": true, "net_moment_μB_per_formula_unit": 0.0, "site_moments_μB": {"Mo": [0.56, -0.56]}, "list_of_orders": [{"order": "the ground state's order (spins opposed in none of the Mo–Mo pairs at 4.61 Å and all at 5.69 Å)", "energy_meV_per_magnetic_atom": -6.0}, {"order": "spins opposed in all of the Mo–Mo pairs at 4.61 Å and half at 5.69 Å", "energy_meV_per_magnetic_atom": -3.6}, {"order": "spins opposed in none of the Mo–Mo pairs at 4.61 Å and half at 5.69 Å", "energy_meV_per_magnetic_atom": -3.1}, {"order": "spins opposed in half of the Mo–Mo pairs at 4.61 Å and half at 5.69 Å", "energy_meV_per_magnetic_atom": -3.1}, {"order": "parallel spins", "energy_meV_per_magnetic_atom": 0}]}, "structure": {"cell": {"a": 4.61, "c": 9.335}, "sites": [["In", "2a", 0, 0, 0], ["Ge", "2a", 0, 0, 0.3349], ["Mo", "2a", 0, 0, 0.666], ["O", "4c", 0.1802, 0.1802, 0.4969], ["O", "4c", 0.2055, 0.2055, 0.1849], ["O", "4c", 0.213, 0.213, 0.8251]], "relaxed_in": "r²SCAN+U (U = 2.7 eV on Mo)", "starting_structure": "a calculated one from the Alexandria database"}, "ground_state": {"method": "r²SCAN+U", "program": "dft", "energy_above_hull_meV_per_atom": 43}, "notes_on_the_results": {"notes": ["By their coarse meshes of k-points, the list's energies can be several meV off.", "Spins are parallel out to 4.61 Å, and opposed in all of the Mo–Mo pairs at 5.69 Å and in none at 6.52 Å. The spins form alternating (001) layers, 4.7 Å apart.", "This is the lowest state found from eight collinear starts. The list's distances and energies, per Mo, are from rougher runs with fewer k-points, on the structure relaxed from parallel spins. With the full k-points, and relaxed only where that promised a gain, this state lies 6.0 meV per Mo below parallel spins. Relaxing this order promised next to no gain, so its structure is the one to which the parallel start relaxed. The list leaves out the state without moments, which lies at +751.", "The electrons with a U may settle in several states, and this is the lowest that a search found in this cell."]}}